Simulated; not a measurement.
{"formula": "Na3Ba3As2P", "space_group": "P-62m", "property": "orbital make-up of the electronic states", "method": {"name": "r²SCAN+rVV10, with Löwdin's projections of the states", "program": "our DFT code", "known_error": "In our tests on 61 crystals, our DFT code and VASP agreed within 0.05 eV on a centre and 1 point on a share nine times in ten, but another choice of orbitals often changes a share by 10 to 60% of itself, and typically moves a centre by 0.1 eV, or by 0.3 for an early metal's d and 0.7 for a metal's p."}, "notes": ["Our DFT code projects the states on free atoms' orbitals, made orthogonal by Löwdin's method, and our own script averages over energy, so counts and shares are approximate.", "A shell's centre is the mean energy of the middle 80% of its filled states, over all its element's atoms, and its marks are the means around their 10% and 90% points. Its count includes its share of the bonds, so a formally empty shell has one too.", "Energies are from the valence-band top, and states are counted down to −17 eV. A shell may have gaps between its marks, so its centre is a mean and needn't be a level. Weight in a distant band can pull a mark far out, and the centre too.", "The shares of the highest filled and the lowest empty state are means over any states that are degenerate with them. Those within 0.3 eV can differ, since a flatter band nearby can outweigh that state.", "The rest of the states lies in shells that aren't named, such as most elements' outer s, or in no orbital, as between the atoms. Most metals' empty p shells aren't projected on, so their neighbours' counts and shares take in part of that weight.", "The empty d shell of Ba is projected on for the shares, and not for the counts.", "The d shell of Ba is wide enough to take in part of the neighbours' states, so its weight in the filled states can be too high.", "These states are calculated without spin–orbit coupling, which would split Ba 5p.", "The remaining notes are on the crystal's structure and ground state.", "The gap in r²SCAN+rVV10 is typically 20 to 30% too narrow, by our tests."], "values": {"filled_shells": {"Ba 5p": {"electrons_per_atom": 6.0, "centre_eV": -13.26, "lower_mark_eV": -13.5, "upper_mark_eV": -12.8}, "As 4s": {"electrons_per_atom": 1.8, "centre_eV": -8.97, "lower_mark_eV": -9.6, "upper_mark_eV": -8.8}, "As 4p": {"electrons_per_atom": 4.9, "centre_eV": -0.99, "lower_mark_eV": -1.9, "upper_mark_eV": -0.4}, "P 3p": {"electrons_per_atom": 4.8, "centre_eV": -1.28, "lower_mark_eV": -2.1, "upper_mark_eV": -0.7}}, "shares_within_0.3_eV_of_the_valence_band_top_percent": {"As 4p": 80, "Ba 5d": 13, "P 3p": 2, "the rest": 5}, "shares_within_0.3_eV_of_the_conduction_band_bottom_percent": {"Ba 5d": 83, "As 4p": 2, "P 3p": 2, "As 4s": 1, "the rest": 12}, "shares_of_the_highest_filled_state_percent": {"As 4p": 88, "Ba 5d": 6, "P 3p": 1, "the rest": 5}, "shares_of_the_lowest_empty_state_percent": {"Ba 5d": 74, "As 4s": 3, "the rest": 24}}, "structure": {"cell": {"a": 8.016, "c": 4.739}, "sites": [["Na", "3f", 0.2387, 0, 0], ["Ba", "3g", 0.5903, 0, 0.5], ["As", "2c", "1/3", "2/3", 0], ["P", "1b", 0, 0, 0.5]], "relaxed_in": "r²SCAN+rVV10", "starting_structure": "a calculated one, made by putting other elements into a structure from the Materials Project or the Crystallography Open Database and relaxing it with the learned potential PET-OMat"}, "ground_state": {"method": "r²SCAN+rVV10", "program": "our DFT code", "energy_above_hull_meV_per_atom": 5, "magnetic_order": "none"}, "notes_on_the_results": {"notes": ["The highest energy at which Ba 5p holds most of the states is −12.94 eV, and the next band begins 3.50 eV above that."]}, "run_times": {"this_property": ["Our DFT code, r²SCAN+rVV10 single point with density of states, 2 runs (9 atoms, 96 k-points, 768-point k-mesh for the density of states): 21 to 23 s each on 16 vCPUs (Intel Xeon).", "Of these, the runs added for the analysis of the shells (methods run: r²SCAN+rVV10) used 5.6 vCPU-minutes.", "Of these, the runs added for the analysis of the band edges (methods run: r²SCAN+rVV10) used 6.1 vCPU-minutes.", "A calculation may also rest on runs that weren't added for it."]}}